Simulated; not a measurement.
{"formula": "Ba3Sn2", "space_group": "P4_32_12", "property": "lattice thermal conductivity", "of": {"temperature_K": 300}, "method": {"name": "the phonons' Boltzmann equation with three-phonon, four-phonon and isotope scattering, and wave-like tunnelling between branches, on forces from r²SCAN", "program": "The DFT code, phono3py 4.13 and FourPhonon 1.3, with our own scripts for the force constants", "known_error": "In our test of r²SCAN near 300 K on 44 crystals that are bonded in three dimensions, it lay typically 13% above single crystals' measured values and 50% above polycrystals', and one in ten was off by a factor of 2."}, "notes": ["The conductivity is a mean over directions, for the perfect lattice as it is at 0 K, whether or not that survives to this temperature.", "The force constants were fitted to the forces in 70 randomly displaced supercells, with Born charges found by perturbation theory with r²SCAN.", "The strongest bonds set the cubic forces' share, which says little of a loosely held atom.", "The carriers' medians are weighted by the heat that each mode carries, and that of the free path needn't be the product of the other two. These medians follow whichever modes still carry the heat, so more scattering can raise them.", "Branches are counted from the lowest at each wavevector.", "The phonons' mesh has 363 wavevectors, and a listed mode's share of the heat is that of all its equivalent wavevectors together. The modes nearest Γ also stand for the longer waves that the mesh misses, so their shares, and those of the lowest frequencies, depend on the mesh.", "Tunnelling between branches is in the conductivity, and is left out of the shares of the heat and of the medians.", "An element's sites are numbered in the order in which the structure lists them.", "Wavevectors q are in the reciprocal axes of the conventional cell.", "The values leave out spin–orbit coupling."], "structure": {"cell": {"a": 6.68, "c": 18.021}, "sites": [["Ba", "4a", 0.1765, 0.1765, 0], ["Ba", "8b", 0.0834, 0.3411, 0.386], ["Sn", "8b", 0.0851, 0.1723, 0.7974]], "relaxed_in": "r²SCAN", "starting_structure": "a calculated one from the Materials Project"}, "values": {"conductivity_W_per_m_K": 0.71, "conductivity_by_axis_W_per_m_K": {"a": 0.72, "b": 0.72, "c": 0.7}, "isotopically_pure_conductivity_W_per_m_K": 0.72, "conductivity_in_100_nm_grains_W_per_m_K": 0.58, "conductivity_by_axis_within_one_100_nm_grain_W_per_m_K": {"a": 0.59, "b": 0.59, "c": 0.56}, "frequency_below_which_heat_is_carried_in_100_nm_grains_cm-1": {"50%": 29, "90%": 68}, "percent_of_heat_by_the_lowest_three_branches_in_100_nm_grains": 50, "lattice_thermal_diffusivity_mm2_per_s": 0.7, "isochoric_heat_capacity_MJ_per_m3_K": 1.02, "heat_carriers": {"median_free_path_nm": 18, "median_speed_km_per_s": 1.6, "median_lifetime_ps": 9.8, "percent_of_heat_capacity_that_carries_half_the_heat": 0.82}, "frequency_below_which_heat_is_carried_cm-1": {"50%": 26, "90%": 65}, "percent_of_heat_by_frequency_cm-1": {"0 to 10": 6, "10 to 20": 34, "20 to 30": 21, "30 to 40": 13, "40 to 50": 8, "50 to 60": 6, "60 to 70": 6, "70 to 80": 3, "over 80": 4}, "percent_of_heat_by_branch": {"1": 19, "2": 22, "3": 17, "4": 6, "5": 9, "6": 2, "7 to 60": 24}, "modes_that_carry_the_most_heat": [{"branch": 3, "at": "q = (1/11, 0, 0)", "equivalent_wavevectors": 4, "frequency_cm-1": 14, "speed_km_per_s": 2.9, "lifetime_ps": 38, "percent_of_heat": 5.0}, {"branch": 2, "at": "q = (1/11, 0, 0)", "equivalent_wavevectors": 4, "frequency_cm-1": 9, "speed_km_per_s": 1.9, "lifetime_ps": 79, "percent_of_heat": 4.4}, {"branch": 1, "at": "q = (1/11, 0, 1/3)", "equivalent_wavevectors": 8, "frequency_cm-1": 13, "speed_km_per_s": 1.7, "lifetime_ps": 30, "percent_of_heat": 3.2}, {"branch": 3, "at": "q = (0, 0, 1/3)", "equivalent_wavevectors": 2, "frequency_cm-1": 19, "speed_km_per_s": 3.0, "lifetime_ps": 25, "percent_of_heat": 2.8}, {"branch": 2, "at": "q = (1/11, 0, 1/3)", "equivalent_wavevectors": 8, "frequency_cm-1": 14, "speed_km_per_s": 1.7, "lifetime_ps": 25, "percent_of_heat": 2.7}, {"branch": 5, "at": "q = (1/11, 1/11, 1/3)", "equivalent_wavevectors": 8, "frequency_cm-1": 27, "speed_km_per_s": 2.6, "lifetime_ps": 13, "percent_of_heat": 2.6}, {"branch": 3, "at": "q = (1/11, 1/11, 0)", "equivalent_wavevectors": 4, "frequency_cm-1": 18, "speed_km_per_s": 2.7, "lifetime_ps": 22, "percent_of_heat": 2.2}, {"branch": 1, "at": "q = (0, 0, 1/3)", "equivalent_wavevectors": 2, "frequency_cm-1": 11, "speed_km_per_s": 1.9, "lifetime_ps": 47, "percent_of_heat": 2.0}], "heat_capacity_weighted_anharmonic_linewidth_percent_of_frequency": 2.2, "cubic_forces_at_classical_thermal_displacements_percent_of_harmonic": 20, "four_phonon_percent_of_heat_carrying_phonons_scattering": 7, "tunnelling_percent_of_conductivity": 19}, "ground_state": {"method": "r²SCAN", "program": "dft", "energy_above_hull_meV_per_atom": 0, "magnetic_order": "none"}, "notes_on_the_results": {"notes": ["The conductivity would be 7% higher without four-phonon scattering, and unchanged in the relaxation-time approximation.", "Our own correction for the longest sound waves, which phono3py's mesh samples poorly, gives 11% of the conductivity.", "The grains' walls are taken to scatter every phonon. The conductivity in grains includes 0.14 W/(m K) of tunnelling, which was calculated again with the walls' scattering added to the modes' widths. The values by axis within one grain include tunnelling.", "Tunnelling isn't calculated again for the mean values without four-phonon scattering and with one isotope of each element, but is held at 0.14 W/(m K).", "By the fitted force constants, the lowest optical mode at Γ is 29 cm⁻¹, moving the atoms mostly perpendicular to c, with 61% of its kinetic energy on Ba (32% on Ba2 and 29% on Ba1) and 39% on Sn; and the lowest mode of the waves that double the cell, at Z, is 17 cm⁻¹, moving the atoms mostly perpendicular to c, with 63% of its kinetic energy on Ba (42% on Ba2 and 21% on Ba1) and 37% on Sn. Under 40 cm⁻¹ the fit can be off by tens of cm⁻¹, and can hide a weak instability. A mode can be low because its atoms are heavy, so these shares needn't show which atom is held most loosely.", "A separate calculation of its harmonic spectrum, by frozen waves, found no imaginary mode at its own wavevectors.", "The remaining notes are on the crystal's structure and ground state.", "At its size, the gap in r²SCAN is typically 20 to 40% too narrow, by our tests, and can be under half the real one."]}, "run_times": {"this_property": ["Drawing of randomly displaced supercells: 2 s on 4 vCPUs (Intel Xeon).", "r²SCAN single point, 62 runs: from 33 s (60 atoms, 3 k-points) to 7.8 min (100 atoms, 3 k-points) on 4 vCPUs, summing to 2.0 h.", "r²SCAN single point, 11 runs: from 12 s (60 atoms, 3 k-points) to 2.6 min (100 atoms, 8 k-points) on 16 vCPUs, summing to 8.5 min.", "r²SCAN single point (60 atoms, 12 k-points): 4 s on one H100 GPU.", "r²SCAN DFPT permittivity and Born charges with their ground state (20 atoms, 50 k-points, further k-points of its own for the field's response): 5.7 min on 16 vCPUs (AMD EPYC).", "phono3py and FourPhonon, phonon Boltzmann transport with three-phonon scattering and randomly sampled four-phonon processes, after a fit of force constants to given forces (20 atoms, 363 three-phonon q-points): 3.3 min on 16 vCPUs (AMD EPYC).", "Together these used 12 vCPU-hours and 4 s of an H100."]}}